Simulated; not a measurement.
{"formula": "Li3Cu3MnO8", "space_group": "R-3m", "property": "band gap", "method": {"name": "HSE06, without phonons or spin–orbit coupling", "program": "dft", "known_error": "In our tests on 44 magnetic insulators of 3d metals, HSE06 missed the measured gap, mostly an edge of absorption, by 0.7 eV on average, and was usually too wide."}, "notes": ["Whether the gap is direct is judged in the zone of the magnetic cell, which is twice as large as the crystal's primitive cell and folds its bands.", "The remaining notes are on the crystal's structure and ground state.", "r²SCAN can choose the wrong magnetic order, or give one to a crystal that really has none."], "structure": {"cell": {"a": 5.76, "c": 14.331}, "sites": [["Li", "9d", 0.5, 0, 0.5], ["Cu", "9e", 0.5, 0, 0], ["Mn", "3a", 0, 0, 0], ["O", "6c", 0, 0, 0.2584], ["O", "18h", 0.1577, 0.8423, 0.0723]], "relaxed_in": "r²SCAN", "starting_structure": "a calculated one from the Alexandria database"}, "values": {"band_gap_eV": 2.31, "gap_type": "indirect", "least_direct_gap_eV": 2.54}, "ground_state": {"method": "r²SCAN", "program": "dft", "energy_above_hull_meV_per_atom": 39, "band_gap_eV": 0.96, "magnetic_order": "antiferromagnetic"}, "run_times": {"this_property": ["HSE06 single point (30 atoms, 32 k-points, spin-polarised): 46 s on 16 vCPUs (Intel Xeon)."]}}